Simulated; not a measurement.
{"subject": "Segregation of O to the coincidence interface of Cu(111) with O-terminated α-quartz SiO2(0001)", "series": ["Guests at the coincidence interface of Cu(111) with O-terminated α-quartz SiO2(0001), in which the guest changes", "O at the interfaces of Cu (fcc), in which the other material or the faces that meet changes"], "method": "Plane-wave PAW r²SCAN, at a cutoff of 540 eV, with no spin–orbit coupling, zero-point energy or entropy. The periodic cell has 138 sites and one guest for every 0.66 nm² of the interface, 8.8 Å from its images. Its size is fixed, and its second interface, whose atoms are held, is 14.3 Å away across the Cu. The learned potential PET-MAD proposed forms at the interface from 66 starts. r²SCAN relaxed 8 of those forms, mostly the likeliest to be lowest. The perfect crystal, in a cell of 108 sites, was searched likewise. The starts had the guest both on sites and in holes, and an atom that it replaces goes to the perfect crystal. A guest beside a vacancy wasn't tried, and a large one may lie lower there. Nor was it tried on the sites of the SiO2 or inside that, where it may lie lower. Relaxations ran to 0.015 eV/Å, looser than the program's default, on 6 k-points with a Gaussian smearing of 0.25 eV. Each energy is a single point on 36 k-points, at a smearing of 0.15 eV, with a search for lower electronic states, extrapolated to no smearing. In those the program solves a few k-points and interpolates to the rest, which isn't its default, and the search's trials take a coarser mesh. The other cells' meshes are about as dense. The other methods are such single points on r²SCAN's lowest structures, scaled to their own volume of Cu: PBEsol (510 eV, lengths × 0.9964) and RPBE (510 eV, lengths × 1.0269). Neighbours are an element's atoms up to 1.25 times as far as its nearest. A segregation energy is a form's energy less that of the guest's lowest form in the perfect crystal, so a negative one means that the interface binds it. Whether the guest would dissolve or precipitate isn't tested.", "known_errors": "In our tests on 6 cases at interfaces, twice the area moved the lowest segregation energy by 0.04 eV on average (8% of the mean size, and at most 0.11 eV), and the change in the work of separation by 0.07 eV on average (8% of the mean size, and at most 0.18 eV). Harder searches on other potentials found a form over 0.05 eV lower, in the bulk or at the interface, in none of 20 random cases, and on the faces in 4 of 20. None of those tests had a compound wire or SiO2. ", "lab_check": "Too few measurements could be compared to pass or fail our segregation energies at interfaces. Against the only one, a loosely measured enthalpy at Al's interface with Al₂O₃, r²SCAN bound the guest too weakly, by 57% of the measured size.", "clean_interface": {"method": "r²SCAN", "surface_cells_of_wire_and_partner": [4, 1], "angle_between_their_shortest_lattice_vectors_deg": 0.0, "wire_strain_percent": 0, "partner_principal_strains_percent": [2.8, 2.8], "wire_thickness_A": 14.3, "partner_thickness_A": 10.9, "wire_atoms_in_a_full_layer": 12, "wire_atoms_added_at_the_interface": 3, "wires_outer_layers": [{"atoms": 3, "spacing_from_the_partners_first_layer_A": 0.12}, {"atoms": 12, "spacing_from_the_partners_first_layer_A": 2.1}], "pairs_across_the_interface": {"Cu-O": {"shortest_A": 1.81, "within_2.38_A": {"pairs_per_nm2": 18.1, "mean_A": 1.93}}, "Cu-Si": {"shortest_A": 2.73, "within_2.92_A": {"pairs_per_nm2": 9.0, "mean_A": 2.76}}}, "work_of_separation_J_m2": 4.25, "parted_face": "The faces keep the interface's own arrangement or number of atoms, so they aren't both perfect.", "work_of_adhesion_against_a_perfect_face_J_m2": 3.77, "work_of_parting_one_layer_within_the_wire_J_m2": 3.17, "bonds_that_the_partners_bare_face_formed_A": {"O-O": [1.61, 1.61, 1.61]}, "found_by": "learned potentials' searches over translations and the number of the wire's atoms, with the lowest forms relaxed in r²SCAN. The orientation and termination were chosen, and the interface was kept sharp."}, "in_the_perfect_crystal": [{"form": "interstitial", "r²SCAN": {"nearest_site_of_the_clean_cell_A": 1.79, "guest_to_neighbours_A": {"Cu": [1.96, 1.96, 1.96, 1.96, 1.97, 1.97]}, "guest_Voronoi_volume_A3": 7.6, "largest_move_of_the_host_A": 0.18, "guest_Bader_charge_e": -1.17}}, {"form": "in place of Cu", "r²SCAN": {"site_without_the_guest": {"neighbours": "12 Cu at a mean 2.53 Å", "Voronoi_volume_A3": 11.4}, "guest_off_that_site_A": 0.98, "guest_to_neighbours_A": {"Cu": [2.0, 2.0, 2.0, 2.01]}, "guest_Voronoi_volume_A3": 10.8, "largest_move_of_the_host_A": 0.07, "guest_Bader_charge_e": -1.06, "above_the_lowest_eV": 0.28}}], "at_the_interface": [{"form": "interstitial, 0.2 Å from the plane", "such_places_per_nm2": 4.52, "r²SCAN": {"nearest_site_of_the_clean_cell_A": 1.69, "guest_to_neighbours_A": {"Cu": [1.85, 1.85, 1.94]}, "guest_Voronoi_volume_A3": 11.8, "largest_move_of_the_host_A": 0.27, "guest_Bader_charge_e": -1.03, "segregation_energy_eV": -1.2}}, {"form": "in place of Cu, 1.3 Å from the plane", "such_places_per_nm2": 4.52, "r²SCAN": {"site_without_the_guest": {"neighbours": "10 Cu at a mean 2.50 Å and 4 O at a mean 3.39 Å", "Voronoi_volume_A3": 12.8}, "guest_off_that_site_A": 0.86, "guest_to_neighbours_A": {"Cu": [1.86, 1.93, 1.97, 2.17]}, "guest_Voronoi_volume_A3": 10.0, "largest_move_of_the_host_A": 1.21, "guest_Bader_charge_e": -1.1, "segregation_energy_eV": -1.13}}, {"form": "interstitial, 0.2 Å from the plane", "such_places_per_nm2": 4.52, "r²SCAN": {"nearest_site_of_the_clean_cell_A": 1.7, "guest_to_neighbours_A": {"Cu": [1.85, 1.85, 1.97]}, "guest_Voronoi_volume_A3": 11.8, "largest_move_of_the_host_A": 0.28, "guest_Bader_charge_e": -1.03, "segregation_energy_eV": -1.1}}, {"form": "in place of Cu, 1.4 Å from the plane", "such_places_per_nm2": 4.52, "r²SCAN": {"site_without_the_guest": {"neighbours": "10 Cu at a mean 2.50 Å and 4 O at a mean 3.39 Å", "Voronoi_volume_A3": 12.9}, "guest_off_that_site_A": 0.76, "guest_to_neighbours_A": {"Cu": [1.92, 1.99, 2.11, 2.22]}, "guest_Voronoi_volume_A3": 12.0, "largest_move_of_the_host_A": 0.25, "guest_Bader_charge_e": -1.07, "segregation_energy_eV": -0.88}}, {"form": "interstitial, 1.6 Å from the plane", "such_places_per_nm2": 4.52, "r²SCAN": {"nearest_site_of_the_clean_cell_A": 1.08, "guest_to_neighbours_A": {"Cu": [1.84, 1.95, 1.96, 2.14, 2.19]}, "guest_Voronoi_volume_A3": 9.5, "largest_move_of_the_host_A": 1.01, "guest_Bader_charge_e": -1.11, "segregation_energy_eV": -0.74}}, {"form": "in place of Cu, 2.1 Å from the plane (the tightest site)", "such_places_per_nm2": 4.52, "r²SCAN": {"site_without_the_guest": {"neighbours": "12 Cu at a mean 2.52 Å", "Voronoi_volume_A3": 11.2}, "guest_off_that_site_A": 1.44, "guest_to_neighbours_A": {"Cu": [1.83, 1.99, 1.99, 2.15, 2.17]}, "guest_Voronoi_volume_A3": 10.4, "largest_move_of_the_host_A": 0.72, "guest_Bader_charge_e": -1.09, "segregation_energy_eV": -0.18}}, {"form": "in place of Cu, 0.3 Å from the plane (the roomiest site)", "such_places_per_nm2": 4.52, "r²SCAN": {"site_without_the_guest": {"neighbours": "2 O at a mean 1.81 Å and 4 Cu at a mean 2.66 Å", "Voronoi_volume_A3": 13.3}, "guest_off_that_site_A": 1.09, "guest_to_neighbours_A": {"Cu": [1.81, 1.81, 1.92]}, "guest_Voronoi_volume_A3": 12.6, "largest_move_of_the_host_A": 0.91, "guest_Bader_charge_e": -0.97, "segregation_energy_eV": 0.44}}], "lowest_form": {"segregation_energy_eV": {"r²SCAN": -1.2, "PBEsol": -1.29, "RPBE": -1.03}, "agreement": "The methods agree on the sign. In r²SCAN, PBEsol and RPBE the interface binds the guest. They span 0.26 eV, or 20% of the largest."}, "cohesion": {"method": "The cell is parted between its two materials by 13 Å of vacuum, with a dipole correction, and relaxed. The change in the work of separation is the guest's energy on the faces less that in its lowest form at the interface (Rice and Wang's measure), so a positive one strengthens it and a negative one embrittles it. This is ideal brittle parting, with no plasticity, and it matters only as far as the guest gathers there. r²SCAN relaxed 8 of the potential's forms on the faces. The two materials stay joined at the cell's second interface.", "lab_check": "This sort missed its lab check, of the sign of a guest's effect on adhesion. With the guest in the lowest form that counted on either face, r²SCAN (in some cases r²SCAN+rVV10) had the right sign in 12 of 13 cases where it lowers a measured adhesion, and in 6 of 11 where it raises one (3 of 11 before we found values on oxides' faces unsound, and stopped counting them). With the guest kept on the wire's face those were 9 of 13 and 9 of 11. Most of the measurements are loose, and a bare face can be far more reactive than a real one.", "doubts": ["The bare oxygen-rich face is far more reactive than a real one, and the lowest way of pairing its oxygens wasn't searched for.", "Some of these results are doubtful; see the notes after them."], "with_the_guest_on_the_face_of_the_wire": {"form": "added, 1.1 Å beyond the outermost plane of the face of Cu, which is only of adatoms", "r²SCAN": {"guest_to_neighbours_A": {"Cu": [1.86, 1.87, 1.87]}, "largest_move_of_the_host_A": 0.1, "guest_Bader_charge_e": -1.02, "change_in_work_function_eV": 0.94, "segregation_energy_eV": -2.45}, "change_in_work_of_separation_eV_per_guest": {"r²SCAN": -1.25, "PBEsol": -1.31, "RPBE": -1.3}, "at_this_coverage": {"r²SCAN": {"J_m2": -0.3, "percent_of_the_clean_work": -7.1}}, "agreement": "The methods agree on the sign. In r²SCAN, PBEsol and RPBE it lowers the work of this parting, which may not be the easiest. They span 0.06 eV, or 5% of the largest."}, "with_the_guest_on_the_face_of_the_other_material": "No value is given. That parting may be the easier one.", "notes_on_the_results": {"doubts": ["The clean Cu parts more easily within itself, so this isn't where the joint would break, and its own atoms may also gain by staying on the other face."]}}, "structure": {"about": "The lowest form at the interface, relaxed in r²SCAN, in Å, from the guest outwards. The interface is normal to z.", "cell": [[7.585, 4.379, 0.0], [-7.585, 4.379, 0.0], [0.928, 1.624, 25.148]], "atoms": "O 0.00 0.00 0.00; Cu -1.13 0.90 -1.16; Cu 0.21 -1.42 -1.18; Cu 1.53 0.91 -0.78; O 2.02 1.20 1.30; Cu 0.94 -2.37 0.98; Cu -1.68 2.04 0.98; Cu -2.31 -1.34 -0.91; O 2.49 -1.38 1.02; O -2.45 -1.43 1.08; O -0.07 2.89 1.04; Si 2.31 -0.17 2.08; Cu 2.77 -1.31 -0.93; Cu 0.24 3.06 -0.92; O -1.40 0.22 2.89; Cu -1.02 -0.60 -3.13; O 1.13 -0.58 3.12; Si -2.74 -0.19 2.08; Cu 0.29 1.61 -3.03; Cu 1.56 -0.57 -3.04; O -0.60 -3.34 1.14; O -3.22 1.07 1.17; Cu -1.03 -3.53 -0.85; Cu -3.59 0.88 -0.84; Si -0.25 -0.29 3.91; Cu 1.51 -3.55 -1.11; Cu -2.28 1.61 -3.12; Cu 0.27 -2.80 -3.12; Cu 3.58 2.03 1.02; Cu 4.02 0.86 -1.10; Cu 2.78 1.60 -3.07; Si -0.21 4.14 2.05; Cu -3.49 -0.56 -3.00; Cu -2.22 -2.77 -3.00; O 3.70 0.05 2.90; O -0.71 -1.67 4.60; Cu 2.82 -2.76 -3.01; O -3.88 -0.62 3.15; O -0.04 0.87 5.00; Cu 4.03 -0.58 -3.09; Cu -4.83 -1.32 -1.09; Cu 0.30 0.15 -5.12; Cu 5.26 -1.29 -1.13; Cu -2.24 0.14 -5.15; Cu -0.97 -2.06 -5.15; O 1.86 2.69 4.65; Cu -0.96 2.34 -5.12; Cu 1.57 -2.04 -5.12; Cu 1.56 2.33 -5.14; Cu 2.82 0.15 -5.14; Si 0.89 1.98 5.73; O -3.15 2.66 4.68; Si 4.85 -0.35 3.95; Si -1.65 -2.40 5.71; Cu -3.49 -2.04 -5.09; Si -5.28 -0.33 3.90; Cu 0.30 -4.25 -5.14; Cu -6.06 -0.61 -3.07; Cu 4.08 -2.04 -5.14; O 2.44 -1.29 6.36; Cu -4.76 0.15 -5.09; O -6.40 0.08 2.82; O -2.61 -1.30 6.39; O 6.24 -0.60 3.16; O -0.08 3.09 6.38; O 5.02 0.86 5.00; O -5.10 0.89 4.94; O 1.80 1.25 6.83; Cu 6.61 -0.58 -3.02; Cu -0.94 0.87 -7.19; Cu 0.32 -1.32 -7.19; Si -4.18 1.96 5.72; Cu 5.36 0.14 -5.10; Cu 1.58 0.87 -7.21; O -0.70 -3.12 6.80; Cu -2.22 -1.32 -7.20; O -3.30 1.22 6.85; Cu 0.32 3.05 -7.20; Si 2.27 -0.15 7.50; Cu 2.84 -1.32 -7.20; Si -2.79 -0.16 7.52; Cu -3.48 0.87 -7.20; Cu -0.95 -3.52 -7.20; Cu 1.59 -3.51 -7.18; Cu 4.11 0.87 -7.17; O -1.36 0.11 8.21; Si -0.25 4.25 7.50; O 1.16 -0.63 8.57; Cu -4.74 -1.32 -7.18; O 3.70 0.10 8.21; Cu 5.37 -1.32 -7.19; Si -0.26 -0.38 9.30; Cu -0.93 -0.60 -9.26; Cu 0.33 1.59 -9.26; Cu 1.60 -0.60 -9.28; O -3.89 -0.65 8.59; O -1.36 3.77 8.57; Cu -2.19 1.59 -9.24; Cu 0.34 -2.79 -9.24; Cu 2.87 1.59 -9.23; Cu -3.46 -0.60 -9.27; Cu -2.20 -2.79 -9.26; Cu 2.85 -2.79 -9.26; Cu 4.13 -0.59 -9.26; O -0.74 -1.70 10.10; O -6.40 0.11 8.20; O -0.07 0.78 10.44; Si 4.79 -0.38 9.30; O 1.79 2.68 10.10; Si -5.32 -0.38 9.30; O -3.27 2.68 10.10; Cu -5.98 -0.60 -9.25; Cu 0.34 0.13 -11.34; Cu 6.66 -0.60 -9.27; Cu -0.91 -2.08 -11.27; Cu -2.16 0.15 -11.32; O 4.98 0.78 10.44; Cu 1.62 2.30 -11.27; Cu -0.92 2.29 -11.36; O -5.13 0.78 10.44; Cu 1.60 -2.09 -11.36; Cu 2.90 0.15 -11.32; Cu 0.11 2.53 11.46; Cu -2.42 -1.85 11.46; Cu 1.31 0.24 11.81; Cu 2.64 -1.85 11.46; Cu -1.29 0.28 11.90; Cu 0.10 -1.94 11.83; Cu -3.45 -2.09 -11.36; Cu 0.37 -4.23 -11.32; Cu 4.15 -2.08 -11.27; Cu -4.71 0.13 -11.34; Cu -2.43 2.44 11.83; Cu 2.63 2.44 11.83; Cu -3.74 0.24 11.81; Cu 3.77 0.28 11.90; Cu 5.40 0.13 -11.34; Cu 1.24 4.66 11.90; Cu 6.37 0.24 11.81"}, "run_times": ["relaxations with the learned potential PET-MAD, which propose the guest's sites, 3 runs (108 to 138 atoms): 90 to 482 s each on 16 vCPUs (AMD EPYC, Intel Xeon).", "r²SCAN relaxation, 19 runs (108 to 139 atoms): 102 to 1,366 s each on 8 vCPUs (AMD EPYC, Intel Xeon).", "r²SCAN single point, with a search for lower electronic states, in the DFT code, 14 runs (108 to 139 atoms): 39 to 65 s each on one H200.", "PBEsol stresses of the perfect crystal, for its lattice, in the DFT code (1 atoms): 4 s on 16 vCPUs (AMD EPYC).", "PBEsol single point, with a search for lower electronic states, in the DFT code, 6 runs (108 to 139 atoms): 23 to 49 s each on one H200.", "RPBE stresses of the perfect crystal, for its lattice, in the DFT code (1 atoms): 5 s on 16 vCPUs (AMD EPYC).", "RPBE single point, with a search for lower electronic states, in the DFT code, 8 runs (108 to 139 atoms): 26 to 48 s each on one H200.", "PBEsol single point, with a search for lower electronic states, in the DFT code, 2 runs (138 atoms): 28 to 45 s each on one H100.", "r²SCAN relaxation (138 atoms): 218 s on 16 vCPUs (AMD EPYC).", "r²SCAN relaxation, 15 runs (138 to 139 atoms): 13 to 37 s each on one H200.", "r²SCAN single point, with a search for lower electronic states, in the DFT code (138 atoms): 839 s on 16 vCPUs (AMD EPYC)."]}